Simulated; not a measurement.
{"formula": "CoCl2·6H2O", "space_group": "C2/m", "property": "Bader charges", "method": {"name": "r²SCAN+U+rVV10 (U = 2.3 eV on Co), with Bader's analysis of the density", "program": "our DFT code", "known_error": "In our tests on over 100 crystals, our DFT code's and VASP's mean charges of an element differed by 0.01 e in the median, and by about 0.3 e at most, in perchlorates, where our DFT code's match a calculation with all the electrons."}, "notes": ["A Bader charge is not an oxidation state: in a salt it's usually smaller, and in an alloy it also counts how the atoms share the space.", "Our own script averages the atoms' charges, and gives any maximum of the density on a bond between two like atoms of a non-metal or metalloid to those atoms.", "The remaining notes are on the crystal's structure and ground state.", "In our tests on oxides, the gap in r²SCAN with a U missed measured ones by 0.5 eV on average, and was about as often too wide as too narrow.", "r²SCAN+U+rVV10 can choose the wrong magnetic order, or give one to a crystal that really has none."], "structure": {"cell": {"a": 10.326, "b": 6.977, "c": 6.429, "beta": 123.36}, "sites": [["Co", "2a", 0, 0, 0], ["O", "4i", 0.2885, 0, 0.7079], ["O", "8j", 0.0341, 0.2044, 0.2607], ["H", "4i", 0.1857, 0, 0.555], ["H", "4i", 0.274, 0, 0.8465], ["H", "8j", 0.0561, 0.2687, 0.7592], ["H", "8j", 0.1056, 0.3088, 0.2831], ["Cl", "4i", 0.2798, 0, 0.1808]], "relaxed_in": "r²SCAN+U+rVV10 (U = 2.3 eV on Co)", "starting_structure": "a calculated one from the Materials Project"}, "values": {"mean_charges_e": {"Co": 1.42, "O": -1.25, "H": 0.63, "Cl": -0.73}, "mean_basin_volumes_Å3": {"Co": 9.6, "O": 16.9, "H": 1.9, "Cl": 29.7}}, "ground_state": {"method": "r²SCAN+U+rVV10", "program": "our DFT code", "energy_above_hull_meV_per_atom": 0, "magnetic_order": "antiferromagnetic"}, "run_times": {"this_property": ["Our DFT code, r²SCAN+U+rVV10 single point with Bader charges (42 atoms, 108 k-points, spin-polarised): 47 s on 16 vCPUs (AMD EPYC)."]}}